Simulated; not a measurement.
{"defect": "interstitial H", "place": "1.9 Å into the GaAs from interface 2, the lower (110) face of GaAs under HfO₂", "stack": "HfO₂ on GaAs(110)", "series": ["interstitial H in a stack of HfO₂ on GaAs(110), by its depth at interface 2, the lower (110) face of GaAs under HfO₂"], "model": "The clean cell has 217 atoms and is 11.3 × 12.0 Å in the plane. It repeats 16 Å of GaAs and 11 Å of amorphous HfO₂, with no vacuum. The cell is a periodic stack of 16 Å of GaAs(110), at its own r²SCAN lattice in the plane, and 11 Å of amorphous HfO₂, of about 9.7 g/cm³. The channel's two faces have 10 As–Hf, 10 Ga–O, 2 Ga–H and 2 As–H bonds. The film has just enough oxygen to close every shell. The learned potentials NEP89 and PET-MAD melted the film and cooled it over about 160 ps, with restraints that kept the faces' chosen bonds, the layers and a small dipole, and kept it from crystallising. It was chosen from several such quenches for a clean gap and a weak field in the channel, in r²SCAN. r²SCAN made and undid 12 defects in it, to let it settle, and relaxed its atoms and its period. A real interface has many local structures, and this is only one model. Its faces' As was allowed to bond to the film's metal but not to O, which sets a large dipole. One As atom there is threefold. In HSE06 the film's bands, and probably its defects' levels with them, lie 1.1 eV lower against the channel than on a cation-terminated (001) face, and the barrier for electrons is 1.0 eV in place of 2.1.", "method": "Plane-wave PAW DFT in our DFT code, with waves that fade out about a cutoff of 510 eV and end at 561, the one k-point (¼, ¼, ¼) and 0.01 eV of Gaussian smearing. The meta-GGA r²SCAN and the screened hybrid HSE06 each relaxed all the atoms, at a fixed lattice. The learned potential PET-MAD, which knows no charge, relaxed 74 starts near this site and proposed 32 forms. Rough neutral single points, and then the relaxed states' orbitals, suggested which charges could be stable with the Fermi level between about -0.2 and 1.5 eV on HSE06's scale below. No charge past ±4 was tried, nor past ±2 in a cell that differs from the clean one only by an O atom or an added H. r²SCAN relaxed the likeliest forms, and some that were built by rule, with the charge +1, 0 or −1. In each charge that it held, it also relaxed any new form among the lowest two that another learned potential found from those forms and 32 or more distortions. That search had two rounds, whose starts and forms are counted together, repeats included. The second had more and other distortions, and handed up to twice as many forms to r²SCAN. HSE06 relaxed the lowest of them and further starts, with the charge +1, 0 or −1. Each charge's lowest state was then solved again, in every functional, with a free spin and a search for lower electronic states. A charge counts only if it stays at the defect. Its periodic images are removed by this study's own solution of Komsa and Pasquarello's model, with a Gaussian charge and a fitted dipole between layers of calculated permittivity, lined up at the far atoms. As a check, HSE06 relaxed each state again in a cell of twice the area, without that search. A layer's band edges are calculated apart, in the same functional on a k-mesh, and lined up by the potential at its inner atoms. They are the bulk material's, and lack a thin layer's confinement, though a monolayer's are those of the lone sheet. A crystal's have r²SCAN's shift from spin–orbit coupling, which nothing else has, and a glass's lie in the tails of its bands. No energy has vibrations or temperature.", "known_errors": "Against 10 measured levels of dangling bonds at Si and SiC under SiO₂, HSE06 was 0.58 eV off on average (28% of the gap). That failed our check, as it did no better between like cases than predicting no change. On Si its +1/0 levels were on average 0.31 eV too low (28%), and its 0/−1 levels 0.13 eV too high (12%). On SiC those of a C adatom over a second-layer C, which may not be the measured centre, were 2.01 eV too high (62%). Against 46 measured levels of main-group defects in bulk crystals, placed in the middle of such stacks' channels, HSE06 gave a value for 43, and was 0.13 eV off on average (7% of the gap). That missed our marks, but beat predicting no change between like cases. Against 24 measured levels of transition metals placed likewise, HSE06 was 0.18 eV off on average (13% of the gap). That passed our check. Against 9 measured levels in insulators, which are less surely assigned, HSE06 gave a value for 7, and was 0.54 eV off on average (8% of the insulator's calculated gap), mostly too low. That missed our marks, but beat predicting no change between like cases. Against 36 measured valence offsets at insulators, HSE06 was 0.73 eV off on average (36% of their size), mostly too low. That missed our marks, but beat predicting no change between like cases. HSE06's isotropic hyperfine couplings were a median of 22% from 9 measured ones. That missed our marks, but beat predicting no change between like cases. This stack's HSE06 barrier for holes from GaAs into amorphous HfO₂, as a mean over its interfaces, is 0.92 eV (38%) over the median of 3 laboratories' measurements, which span 0.8 eV. This stack's HSE06 barrier for electrons from the valence edge of GaAs into amorphous HfO₂, as a mean over its interfaces, is 1.04 eV (32%) under one laboratory's measurement. A 4×4 k-mesh moved r²SCAN's formation energies of seven defects by up to 0.03 eV (about 1%) in a stack on Si that is 12 Å wide, and a Si vacancy's by 0.18 eV (about 5%) in one of 11 Å. The search for forms had one round unless the method says two, and it can miss a lower one, above all in a glass. After one round, a harder search put some charge over 0.1 eV lower in r²SCAN in 18 of 70 random defects, by 0.55 eV on average (19% of those formation energies) and up to 1.3. After two, a third round did so in 8 of 50 others, by 0.47 eV on average (23% of those formation energies) and up to 1.0. A state with fewer than two unpaired electrons had our DFT code's light search for lower electronic states, and its standard one lowered none of 180 such states. In 139 defects, VASP's r²SCAN levels on the same structures differed by 0.02 eV on average (0.8% of the first layer's HSE06 gap).", "notes": ["In HSE06 these atoms have left their sites in the clean stack, by up to 1.5 Å: in charge −1, As12. The energies and levels of such a charge include that rearrangement.", "In a cell of twice the area, charge −1 relaxed to other bonds, which is part of its change there.", "In charge +1 it lies 5.0 Å into the GaAs from interface 2, the lower (110) face of GaAs under HfO₂."], "conventions": "Edges, levels and orbitals count from each functional's own valence edge of GaAs, where that layer comes nearest to the defect. A formation energy has the Fermi level there, and exchanges atoms with H₂ molecules. Atoms keep their numbers in the clean stack. The near atoms' places count from the defect's centre, with z across the layers. Each is at its periodic image nearest that, so a bond may cross the cell's edge. An IAO charge is an atom's charge in our DFT code's intrinsic atomic orbitals. A distortion includes any shift of whole layers against each other, which so small a cell can exaggerate.", "band_edges_eV": {"HSE06": {"GaAs": {"valence": 0.0, "conduction": 1.25}, "amorphous HfO₂": {"valence": -3.12, "conduction": 2.43}}, "HISS": {"GaAs": {"valence": 0.0, "conduction": 1.62}, "amorphous HfO₂": {"valence": -3.55, "conduction": 2.81}}, "TASK": {"GaAs": {"valence": 0.0, "conduction": 1.56}, "amorphous HfO₂": {"valence": -2.76, "conduction": 2.56}}, "r²SCAN": {"GaAs": {"valence": 0.0, "conduction": 0.85}, "amorphous HfO₂": {"valence": -2.58, "conduction": 1.86}}, "G₀W₀ from HSE06, in the bulk crystal, on HSE06's scale, with no like correction to the defect's levels": {"known_error": "G₀W₀'s edges aren't shown to be better than the hybrids'. It has no vertex terms or vibrations, its gap of Si is 1.41 eV, or 26% over the 1.12 measured at room temperature, and a start from r²SCAN made seven crystals' gaps 6 to 15% narrower.", "GaAs": {"valence": -0.58, "conduction": 0.91}}}, "lowest held charges as the Fermi level rises through the gap of GaAs": {"HSE06": ["+1", "−1"], "HISS": ["+1", "−1"], "TASK": ["+1", "−1"], "r²SCAN": ["+1", "−1"]}, "charge_transition_levels": [{"charges": "+1/0", "eV": {"HSE06": 1.03, "HISS": 1.25, "TASK": 1.04, "r²SCAN": 0.73}, "against GaAs": {"in the gap": ["HSE06", "HISS", "TASK", "r²SCAN"]}, "in_HSE06": {"both_charges_can_be_the_lowest": false, "mass_weighted_distortion_angstrom_root_u": 10.7, "note": "The two charges differ in their bonds, so the distortion and any relaxation energy include that rebonding, which may have a barrier.", "from the edges of GaAs, eV": {"over_valence": 1.03, "under_conduction": 0.21}, "from the edges of amorphous HfO₂, eV": {"over_valence": 4.16, "under_conduction": 1.4}, "at the fixed atoms of charge +1": {"vertical_level_eV": 1.68, "relaxation_energy_eV": 0.64}, "at the fixed atoms of charge 0": {"vertical_level_eV": -0.07, "relaxation_energy_eV": 1.11}, "eV in a cell of twice the area": 1.06}}, {"charges": "+1/−1", "eV": {"HSE06": 0.52, "HISS": 0.73, "TASK": 0.43, "r²SCAN": 0.25}, "against GaAs": {"in the gap": ["HSE06", "HISS", "TASK", "r²SCAN"]}, "in_HSE06": {"both_charges_can_be_the_lowest": true, "mass_weighted_distortion_angstrom_root_u": 19.3, "note": "The two charges differ in their bonds, so the distortion and any relaxation energy include that rebonding, which may have a barrier.", "from the edges of GaAs, eV": {"over_valence": 0.52, "under_conduction": 0.73}, "from the edges of amorphous HfO₂, eV": {"over_valence": 3.65, "under_conduction": 1.91}, "eV in a cell of twice the area": 0.58}}, {"charges": "0/−1", "eV": {"HSE06": 0.01, "HISS": 0.2, "TASK": -0.17, "r²SCAN": -0.24}, "against GaAs": {"in the gap": ["HSE06", "HISS"], "under the valence edge": ["TASK", "r²SCAN"]}, "in_HSE06": {"both_charges_can_be_the_lowest": false, "mass_weighted_distortion_angstrom_root_u": 15.6, "note": "The two charges differ in their bonds, so the distortion and any relaxation energy include that rebonding, which may have a barrier.", "from the edges of GaAs, eV": {"over_valence": 0.01, "under_conduction": 1.24}, "from the edges of amorphous HfO₂, eV": {"over_valence": 3.13, "under_conduction": 2.42}, "at the fixed atoms of charge 0": {"vertical_level_eV": 1.26, "relaxation_energy_eV": 1.25}, "eV in a cell of twice the area": 0.09}}], "U = E(q+1) + E(q−1) − 2E(q), in eV, by q": {"0": {"HSE06": -1.02, "HISS": -1.05, "TASK": -1.21, "r²SCAN": -0.97}}, "charge_states": [{"charge": "+1", "formation_energy_eV": {"HSE06": 0.8, "HISS": 0.63, "r²SCAN": 0.97}, "in_HSE06": {"net_spin_moment_mu_B": 0, "atoms": [{"atom": "H218", "bonds_angstrom": {"As32": 1.53, "Ga36": 1.877}, "bond_angles_degrees": [170.3], "iao_charge": -0.05}, {"atom": "As32", "bonds_angstrom": {"H218": 1.53, "Ga21": 2.459, "Ga48": 2.462, "Ga33": 2.466}, "bond_angles_degrees": [99.0, 102.0, 104.8, 115.5, 115.7, 116.4], "iao_charge": 0.1, "iao_charge_in_the_clean_stack": -0.09}, {"atom": "Ga36", "bonds_angstrom": {"H218": 1.877, "As31": 2.378, "As22": 2.39, "As47": 2.403}, "bond_angles_degrees": [94.4, 97.0, 100.6, 115.4, 115.8, 123.8], "iao_charge": 0.2, "iao_charge_in_the_clean_stack": 0.07}], "new_bonds_angstrom": {"As32–H218": 1.53, "Ga36–H218": 1.88}, "broken_bonds_angstrom": {"As32–Ga36": 3.39}, "largest_move_of_a_host_atom_angstrom": {"within 5 Å": 0.55, "beyond": 0.08}, "localised_orbitals": [{"eV": 1.61, "spin": "both", "filling": 0.0, "share_on_the_near_atoms": 0.57, "largest_shares": {"Ga36": 0.15, "As32": 0.13, "H218": 0.11, "As31": 0.03}}], "included_correction_for_periodic_images_eV": 0.07, "near_atoms_angstrom": {"As12": [0.74, 0.09, -0.67], "Ga21": [-0.98, -0.01, 1.09], "H110": [-0.14, 0.03, -1.88], "Ga11": [1.91, -2.07, -0.7], "Ga10": [2.08, 2.17, -0.87], "As32": [0.28, -0.33, 3.17], "As16": [-2.3, 2.03, 1.05], "As17": [-2.32, -2.05, 1.16], "H218": [1.26, 0.85, 3.14], "O161": [-0.9, -1.17, -3.26], "As7": [0.29, -3.84, -1.04], "As23": [3.36, -2.08, 1.24], "Ga19": [-0.76, 3.99, 0.84], "As22": [3.41, 2.05, 1.18], "As9": [0.44, 3.93, -1.34], "Ga33": [1.91, -2.18, 3.19], "Ga36": [2.21, 2.46, 3.2], "As31": [0.43, 4.03, 3.03], "Ga48": [-1.0, -0.02, 5.25], "As47": [3.4, 2.01, 5.24]}}, "change of HSE06's formation energy in a cell of twice the area, eV": -0.03, "higher_forms_without_the_electronic_search": {"HSE06": [{"eV_higher": 0.04, "net_spin_moment_mu_B": 0, "new_bonds_angstrom": {"As12–H218": 1.53}, "broken_bonds_angstrom": {"Ga10–As12": 3.22}}], "r²SCAN": [{"eV_higher": 0.07, "net_spin_moment_mu_B": 0, "new_bonds_angstrom": {"As12–H218": 1.53}, "broken_bonds_angstrom": {"Ga10–As12": 3.22}}, {"eV_higher": 0.1, "net_spin_moment_mu_B": 0, "new_bonds_angstrom": {"As12–H218": 1.53}, "broken_bonds_angstrom": {"As12–Ga21": 3.26}}]}}, {"charge": "0", "formation_energy_eV": {"HSE06": 1.83, "HISS": 1.88, "r²SCAN": 1.7}, "in_HSE06": {"net_spin_moment_mu_B": 1, "atoms": [{"atom": "H218", "bonds_angstrom": {"Ga21": 1.697, "As12": 1.771}, "bond_angles_degrees": [172.6], "iao_charge": -0.08}, {"atom": "As12", "bonds_angstrom": {"H110": 1.493, "H218": 1.771, "Ga11": 2.43, "Ga10": 2.443, "Hf152": 3.181}, "iao_charge": 0.0, "iao_charge_in_the_clean_stack": -0.05}, {"atom": "Ga21", "bonds_angstrom": {"H218": 1.697, "As16": 2.421, "As17": 2.425, "As32": 2.442}, "bond_angles_degrees": [100.8, 105.3, 108.0, 110.7, 114.4, 116.2], "iao_charge": 0.11, "iao_charge_in_the_clean_stack": 0.09}], "new_bonds_angstrom": {"As12–Hf152": 3.18, "As12–H218": 1.77, "Ga21–H218": 1.7}, "broken_bonds_angstrom": {"As12–Ga21": 3.46}, "largest_move_of_a_host_atom_angstrom": {"within 5 Å": 0.8, "beyond": 0.09}, "hirshfeld_spins": {"As12": 0.32, "Ga21": 0.15, "Hf152": 0.14, "H218": 0.07}, "hyperfine_couplings_MHz": [{"atom": "Ga21", "isotope": "Ga-69", "isotropic": 456.0, "principal_values": [397.1, 397.5, 573.4]}, {"atom": "As12", "isotope": "As-75", "isotropic": 278.4, "principal_values": [169.0, 173.2, 492.9]}, {"atom": "H218", "isotope": "H-1", "isotropic": 113.2, "principal_values": [100.6, 100.7, 138.5]}, {"atom": "Hf152", "isotope": "Hf-177", "isotropic": 82.5, "principal_values": [74.5, 77.0, 96.0]}], "localised_orbitals": [{"eV": 0.0, "spin": "up", "filling": 1.0, "share_on_the_near_atoms": 0.62, "largest_shares": {"As12": 0.21, "H218": 0.14, "Hf152": 0.08, "Ga21": 0.07}}, {"eV": 1.18, "spin": "down", "filling": 0.0, "share_on_the_near_atoms": 0.66, "largest_shares": {"As12": 0.23, "H218": 0.14, "Ga21": 0.1, "Hf152": 0.09}}], "included_correction_for_periodic_images_eV": 0.0, "near_atoms_angstrom": {"H218": [0.0, 0.0, 0.0], "Ga21": [-1.08, 0.0, 1.31], "As12": [1.29, 0.05, -1.21], "H110": [0.23, -0.05, -2.26], "Ga11": [2.05, -2.2, -0.71], "As32": [0.47, -0.02, 3.19], "Ga10": [2.2, 2.29, -0.86], "As16": [-2.35, 2.05, 1.08], "As17": [-2.36, -2.06, 1.23], "O161": [-0.97, -1.18, -3.26], "As7": [0.29, -3.83, -1.02], "As22": [3.35, 2.04, 1.27], "As9": [0.43, 3.92, -1.3], "Ga19": [-0.76, 3.99, 0.91], "As23": [3.36, -2.09, 1.29], "Ga36": [1.87, 2.01, 3.21], "Ga33": [1.84, -2.06, 3.21], "Hf152": [4.09, -0.21, -2.7]}}, "change of HSE06's formation energy in a cell of twice the area, eV": 0.0, "higher_forms_without_the_electronic_search": {"HSE06": [{"eV_higher": 0.08, "net_spin_moment_mu_B": 1, "new_bonds_angstrom": {"As12–H218": 1.51}, "broken_bonds_angstrom": {"Ga10–As12": 3.62}}], "r²SCAN": [{"eV_higher": 0.13, "net_spin_moment_mu_B": 1, "new_bonds_angstrom": {"As12–H218": 1.51}, "broken_bonds_angstrom": {"Ga10–As12": 3.62}}, {"eV_higher": 0.23, "net_spin_moment_mu_B": 1, "new_bonds_angstrom": {"As12–H218": 1.56, "H110–Hf152": 2.22}, "broken_bonds_angstrom": {"Ga10–As12": 2.9}}, {"eV_higher": 0.35, "net_spin_moment_mu_B": 1, "new_bonds_angstrom": {"As32–H218": 1.73, "Ga36–H218": 1.65}, "broken_bonds_angstrom": {"As32–Ga36": 3.38}}, {"eV_higher": 0.4, "net_spin_moment_mu_B": 1, "new_bonds_angstrom": {"Ga11–H218": 1.64, "As23–H218": 1.76}, "broken_bonds_angstrom": {"Ga11–As23": 3.4}}, {"eV_higher": 0.44, "net_spin_moment_mu_B": 1, "new_bonds_angstrom": {"Ga33–H218": 1.83}}, {"eV_higher": 0.49, "net_spin_moment_mu_B": 1, "new_bonds_angstrom": {"As23–H218": 1.73, "Ga33–H218": 1.65}, "broken_bonds_angstrom": {"As23–Ga33": 3.37}}, {"eV_higher": 0.63, "net_spin_moment_mu_B": 1, "new_bonds_angstrom": {"As12–H218": 1.53}, "broken_bonds_angstrom": {"Ga10–As12": 3.34, "As12–Ga21": 3.14}}]}}, {"charge": "−1", "formation_energy_eV": {"HSE06": 1.85, "HISS": 2.08, "r²SCAN": 1.46}, "in_HSE06": {"net_spin_moment_mu_B": 0, "atoms": [{"atom": "H218", "bonds_angstrom": {"Ga21": 1.571}, "iao_charge": -0.14}, {"atom": "As12", "bonds_angstrom": {"H110": 1.497, "Ga10": 2.458, "Ga11": 2.511, "Hf198": 3.075}, "bond_angles_degrees": [88.3, 96.6, 98.8, 101.9, 121.9, 134.7], "iao_charge": -0.2, "iao_charge_in_the_clean_stack": -0.05}, {"atom": "Ga21", "bonds_angstrom": {"H218": 1.571, "As32": 2.424, "As17": 2.434, "As16": 2.464}, "bond_angles_degrees": [97.7, 103.3, 109.1, 111.4, 112.4, 122.3], "iao_charge": 0.09, "iao_charge_in_the_clean_stack": 0.09}], "new_bonds_angstrom": {"As12–Hf198": 3.08, "Ga21–H218": 1.57, "O155–Hf200": 2.62, "O161–Hf177": 2.33}, "broken_bonds_angstrom": {"As12–Ga21": 3.96}, "largest_move_of_a_host_atom_angstrom": {"within 5 Å": 1.55, "beyond": 0.4}, "included_correction_for_periodic_images_eV": 0.03, "near_atoms_angstrom": {"H218": [0.2, -0.56, 0.29], "H110": [-0.41, 0.41, -1.48], "Ga21": [-0.94, -0.15, 1.3], "As12": [0.9, 0.23, -2.19], "Ga11": [1.76, -1.76, -0.91], "As16": [-2.22, 1.94, 1.07], "Ga10": [2.07, 2.09, -1.09], "As32": [0.43, -0.03, 3.3], "As17": [-2.4, -2.1, 1.31], "O161": [-1.49, -1.16, -3.34], "As7": [0.26, -3.72, -1.04], "As23": [3.18, -1.97, 1.12], "As22": [3.21, 1.97, 1.12], "Ga19": [-0.76, 3.96, 0.87], "Ga36": [1.84, 1.98, 3.15], "Ga33": [1.82, -2.03, 3.16], "As9": [0.43, 3.97, -1.34], "Hf198": [-0.67, -0.09, -4.81]}}, "change of HSE06's formation energy in a cell of twice the area, eV": 0.08, "higher_forms_without_the_electronic_search": {"r²SCAN": [{"eV_higher": 0.29, "net_spin_moment_mu_B": 0, "new_bonds_angstrom": {"Ga11–H218": 1.6}, "broken_bonds_angstrom": {"Ga11–O109": 3.01}}, {"eV_higher": 1.01, "net_spin_moment_mu_B": 0, "new_bonds_angstrom": {"As12–H218": 1.51}, "broken_bonds_angstrom": {"Ga10–As12": 3.88}}, {"eV_higher": 1.56, "net_spin_moment_mu_B": 0, "new_bonds_angstrom": {"As32–H218": 1.76}}, {"eV_higher": 1.76, "net_spin_moment_mu_B": 0, "new_bonds_angstrom": {"Ga11–H218": 1.54}, "broken_bonds_angstrom": {"Ga11–As23": 3.81}}, {"eV_higher": 1.95, "net_spin_moment_mu_B": 0, "new_bonds_angstrom": {"Ga15–H218": 1.53}, "broken_bonds_angstrom": {"Ga15–As23": 3.76}}]}}], "agreement_of_the_functionals": {"formation_energies_of_one_sign": "3 of 3"}, "run_times": ["r²SCAN relaxation in our DFT code, 21 runs (217 to 218 atoms): 143 to 1,521 s each on 16 vCPUs (AMD EPYC, AMD EPYC 9755, Intel Xeon, Intel Xeon 6975P-C).", "search of the defect's forms with the learned potential PET-MAD, 2 runs (218 atoms): 285 to 333 s each on 16 vCPUs (AMD EPYC, Intel Xeon).", "r²SCAN single point with a search for lower states in our DFT code, 4 runs (217 to 218 atoms): 211 to 999 s each on 32 vCPUs (AMD EPYC, AMD EPYC 9755, Intel Xeon).", "r²SCAN rough single points on the proposed forms in our DFT code, 8 runs (218 atoms): 265 to 528 s each on 16 vCPUs (AMD EPYC 9755, Intel Xeon).", "r²SCAN relaxation in our DFT code, 16 runs (218 atoms): 218 to 866 s each on 32 vCPUs (AMD EPYC, AMD EPYC 9755, Intel Xeon).", "relaxations with a learned potential, and not DFT, 6 runs (218 atoms): 7 to 16 s each on one shared H100.", "HSE06 relaxation in our DFT code, 6 runs (217 to 218 atoms): 416 to 1,024 s each on 32 vCPUs (AMD EPYC, Intel Xeon).", "HSE06 single point with a search for lower states in our DFT code, 7 runs (217 to 218 atoms): 68 to 93 s each on one H100.", "HISS single point with a search for lower states in our DFT code, 3 runs (218 atoms): 92 to 127 s each on one H100.", "HISS single point with a search for lower states in our DFT code (217 atoms): 97 s on one H200.", "TASK single point with a search for lower states in our DFT code, 3 runs (218 atoms): 20 to 25 s each on one H100.", "TASK single point with a search for lower states in our DFT code (217 atoms): 24 s on one H200.", "r²SCAN relaxation in our DFT code (217 atoms): 29 s on one H100.", "HSE06 relaxation in our DFT code (434 atoms): 2,775 s on 60 vCPUs (AMD EPYC).", "HSE06 relaxation in our DFT code, 3 runs (435 atoms): 86 to 146 s each on one H100."]}